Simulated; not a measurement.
{"property": "core-level binding energies and their shifts (XPS)", "surface": "bare Co(0001)", "species": "What this step leaves on the surface.", "step": "Ligand's decomposition on a metal, on bare Co(0001): first NMe₂ is adsorbed alone; and in this step it breaks at its C–H bond", "equation": "NMe₂* → MeN=CH₂* + H*", "notation": "A star marks what is bound to the surface.", "molecules": ["HNMe₂, dimethylamine"], "structure_from": "r²SCAN+rVV10 in our DFT code relaxed it, after a search with a learned potential. In that functional the step's energy is -0.23 eV, where a negative one is downhill. That doesn't show that the step occurs, and the product may have lower forms.", "series": ["Core levels after a step on several surfaces: first NMe₂ is adsorbed alone; and in this step it breaks at its C–H bond, changing the surface", "Core levels after a step on bare Co(0001): first L is adsorbed alone; and in this step it breaks at its C–H bond, changing the ligand L"], "slab": "The slab was cut from the bulk crystal, with 4 atomic layers. The lowest 2 are held at the bulk's places. Here its cell has 64 Co, 2 C, N and 6 H in all, on 0.84 nm², which makes 1.19 of the added species per nm².", "definition": "A binding energy is the energy that takes one electron out of that atom's core shell, with the other electrons relaxed and the nuclei held, as in the main line of an X-ray photoelectron spectrum (XPS). It counts from the Fermi level. For a shift from a gas, the clean face's work function is added. A shift is this line less the other, so that a positive one is a higher binding energy. Its initial-state part is the change in the depth of the shell's Kohn–Sham level without a hole, and its final-state part is the rest, which is negative where the hole is better screened. Satellites, multiplets and vibrations are left out.", "method": "Plane-wave PAW DFT in VASP 6.6.1, in r²SCAN, RPBE and PBEsol, all on that one structure, with a cutoff of 450 eV, real-space projectors, Gaussian smearing of 0.15 eV, a shifted 3×3 mesh, and the Coulomb kernel cut off across the vacuum. The PAW files are Co, C, N_GW and H. Each energy is the difference of two self-consistent total energies, with and without the hole (ΔSCF). The hole is spherical and has no spin, and the rest of the core is frozen. The runs are spin-polarised, with a free moment. The electron goes to the Fermi level. Our own classical correction, for a charge and its mirror image with the calculated dipole, takes out the repulsion of the hole's periodic images. Charges are Bader's, from critic2, and count the hole's own. They're only a rough guide to a shift, since a hole makes its atom's basin swell, and the border between two atoms of one element moves easily. So a species' gain of Bader electrons overstates what the hole draws from the slab, most of all where its atom is bonded to the surface. A bond here is a distance within about 0.4 Å of the sum of two covalent radii.", "scale": "The calculation gives only differences, so each functional is made to match one measured line of each element, which no shift depends on: N 1s at 405.52 eV in NH3 gas (as given by Jana and Herbert, 2023); C 1s at 290.84 eV in CH4 gas (as given by Wang and Chong, 2025); Co 2p3/2 at 778.06 eV from the Fermi level in CoTe₂ (as given by Shelke et al., 2025).", "known_errors": "Our lab check was on faces of metals, clean and with atoms or small molecules. r²SCAN missed 19 measured shifts of the substrate's own top atoms by 0.07 eV on average, or 20% of their mean size (RPBE by 0.06 eV and PBEsol by 0.06 eV), and by 0.1 at most, and had the right sign in 15 of the 15 of 0.2 eV or more. It missed 34 binding energies by 0.20 eV on average, or 0.05% (RPBE by 0.26 eV and PBEsol by 0.27 eV), and by 0.7 at most. In a change of those from one species or surface to another it missed by 0.29 eV, or 23% of the changes' mean size. That met our own marks. It had no case like this one, with such a species on this sort of substrate, so these values' errors may be larger. The scale of Co is set in a metallic crystal, and carries over to other materials less well. On such scales r²SCAN's binding energies of gases were off from measurements by -0.1 to +0.1 eV for Sn, -1.2 to -0.3 eV for Ti, -1.1 to -0.3 eV for Cr, +0.3 to +0.4 eV for Fe and +0.2 to +0.9 eV for Co (at most 0.3%), and no other element was tested. A distance between such a line and another element's has that error too, and shifts between like compounds should be surer. On the molecules by which we chose the PAW files, r²SCAN's shifts differed on average from those of all-electron PySCF, whose whole core relaxes, by 0.04 eV for N (1%; 8 molecules; 0.02 eV in the final-state part alone), 0.05 eV for C (1%; 10 molecules; 0.03 eV in the final-state part alone) and 0.04 eV for Co (5%; 2 molecules; 0.17 eV in the final-state part alone). In tests on Al, Cu or Ru, a line moved by 0.02 eV on average and 0.07 at most with the holes twice as far apart, at the same coverage (6 holes, in PBEsol); by 0.01 eV on average and 0.02 at most with a finer k-mesh (6 holes, in PBEsol); by 0.04 eV on average and 0.14 at most with a cutoff of 600 eV and exact projectors (6 holes, in r²SCAN). At the top of a tall species the holes' distance moved one by 0.11 eV. No thicker slab of a metal was tested. No shift of a surface species from a free molecule was checked against measurements, and such a one also has the error of the face's vacuum level. The lines are for this coverage, and include the field of the species in the other cells. In three PBEsol tests outside metals, a quarter of the coverage moved a line by 0.14 to 0.37 eV, or 14 to 27% of the species' change to the vacuum level. A line also depends on its structure: bonds 0.02 Å shorter moved one molecule's Hf 4f by 0.22 eV.", "substrate": {"about": "Its own lines are of a hole in a supercell of 36 atoms of the bulk crystal, at the slab's calculated lattice. The scales' crystals have lattices of their own, so even a pure metal's line can differ a little from the one that sets its scale.", "binding_energy_eV": {"Co 2p3/2": {"r²SCAN": 778.42, "RPBE": 778.29, "PBEsol": 778.35}}, "clean_face's_work_function_eV": {"r²SCAN": 5.01, "RPBE": 4.78, "PBEsol": 5.1}, "work_function_with_the_species_in_r²SCAN_eV": 4.03}, "lines": [{"line": "N 1s", "atom": "N1", "which_is": "N in C2H5N, bonded to 2 C, and to 2 Co of the surface", "atoms_like_it_with_itself": 1, "bond_lengths_ang": {"C": [1.39, 1.46], "surface Co": [1.95, 2.01]}, "height_over_the_clean_face's_outermost_heavy_atom_ang": 1.7, "binding_energy_eV": {"r²SCAN": 398.21, "RPBE": 398.39, "PBEsol": 398.58}, "shifts": [{"from": "free HNMe2's N bonded to H and 2 C", "eV": {"r²SCAN": -1.63, "RPBE": -1.67, "PBEsol": -1.28}, "initial-state_part_in_r²SCAN_eV": 2.61, "final-state_part_in_r²SCAN_eV": -4.24}], "in_r²SCAN": {"bader_charge_without_and_with_the_hole_e": [-1.2, -1.2], "species'_gain_of_bader_electrons_with_the_hole": 0.82, "correction_for_the_hole's_images_already_included_eV": -0.01}}, {"line": "C 1s", "atom": "C2", "which_is": "C in C2H5N, bonded to 2 H and N, and to 2 Co of the surface", "atoms_like_it_with_itself": 1, "bond_lengths_ang": {"H": [1.09, 1.15], "N": [1.39], "surface Co": [2.06, 2.12]}, "height_over_the_clean_face's_outermost_heavy_atom_ang": 1.8, "binding_energy_eV": {"r²SCAN": 284.76, "RPBE": 284.89, "PBEsol": 284.99}, "shifts": [{"from": "free HNMe2's C bonded to 3 H and N", "eV": {"r²SCAN": -1.63, "RPBE": -1.68, "PBEsol": -1.32}, "initial-state_part_in_r²SCAN_eV": 2.48, "final-state_part_in_r²SCAN_eV": -4.11}], "in_r²SCAN": {"bader_charge_without_and_with_the_hole_e": [0.23, -0.79], "species'_gain_of_bader_electrons_with_the_hole": 0.86, "correction_for_the_hole's_images_already_included_eV": 0.0}}, {"line": "C 1s", "atom": "C3", "which_is": "C in C2H5N, bonded to 3 H and N", "atoms_like_it_with_itself": 1, "bond_lengths_ang": {"H": [1.09, 1.09, 1.1], "N": [1.46]}, "height_over_the_clean_face's_outermost_heavy_atom_ang": 2.8, "binding_energy_eV": {"r²SCAN": 285.41, "RPBE": 285.43, "PBEsol": 285.37}, "shifts": [{"from": "free HNMe2's C bonded to 3 H and N", "eV": {"r²SCAN": -0.97, "RPBE": -1.14, "PBEsol": -0.93}, "initial-state_part_in_r²SCAN_eV": 1.64, "final-state_part_in_r²SCAN_eV": -2.61}], "in_r²SCAN": {"bader_charge_without_and_with_the_hole_e": [0.38, -0.77], "species'_gain_of_bader_electrons_with_the_hole": 0.58, "correction_for_the_hole's_images_already_included_eV": -0.08}}, {"line": "Co 2p3/2", "atom": "Co4", "which_is": "surface Co bonded to 9 Co, and to N and C of the species", "atoms_like_it_with_itself": 1, "bond_lengths_ang": {"Co": "2.45 to 2.52", "species N": [1.95], "species C": [2.06]}, "height_over_the_clean_face's_outermost_heavy_atom_ang": 0.2, "doubt": "The atom has a moment, so its measured line is split by the hole's spin, and this is only about the mean of those parts.", "binding_energy_eV": {"r²SCAN": 778.46, "RPBE": 778.35, "PBEsol": 778.39}, "shifts": [{"from": "the substrate's own line", "eV": {"r²SCAN": 0.04, "RPBE": 0.05, "PBEsol": 0.04}, "initial-state_part_in_r²SCAN_eV": -0.08, "final-state_part_in_r²SCAN_eV": 0.12}], "in_r²SCAN": {"bader_charge_without_and_with_the_hole_e": [0.14, 0.05], "moment_without_and_with_the_hole_muB": [1.47, 0.32], "correction_for_the_hole's_images_already_included_eV": 0.0}}, {"line": "Co 2p3/2", "atom": "Co5", "which_is": "surface Co bonded to H and 9 Co", "atoms_like_it_with_itself": 2, "bond_lengths_ang": {"H": [1.73], "Co": "2.41 to 2.48"}, "height_over_the_clean_face's_outermost_heavy_atom_ang": 0.0, "doubt": "The atom has a moment, so its measured line is split by the hole's spin, and this is only about the mean of those parts.", "binding_energy_eV": {"r²SCAN": 778.4, "RPBE": 778.18, "PBEsol": 778.21}, "shifts": [{"from": "the substrate's own line", "eV": {"r²SCAN": -0.02, "RPBE": -0.11, "PBEsol": -0.14}, "initial-state_part_in_r²SCAN_eV": -0.03, "final-state_part_in_r²SCAN_eV": 0.01}], "in_r²SCAN": {"bader_charge_without_and_with_the_hole_e": [0.06, -0.06], "moment_without_and_with_the_hole_muB": [1.81, 0.46], "correction_for_the_hole's_images_already_included_eV": 0.0}}, {"line": "Co 2p3/2", "atom": "Co6", "which_is": "surface Co bonded to H and 9 Co, and to N of the species", "atoms_like_it_with_itself": 1, "bond_lengths_ang": {"H": [1.76], "Co": "2.42 to 2.63", "species N": [2.01]}, "height_over_the_clean_face's_outermost_heavy_atom_ang": 0.2, "doubt": "The atom has a moment, so its measured line is split by the hole's spin, and this is only about the mean of those parts.", "binding_energy_eV": {"r²SCAN": 778.43, "RPBE": 778.23, "PBEsol": 778.27}, "shifts": [{"from": "the substrate's own line", "eV": {"r²SCAN": 0.02, "RPBE": -0.07, "PBEsol": -0.08}, "initial-state_part_in_r²SCAN_eV": -0.1, "final-state_part_in_r²SCAN_eV": 0.12}], "in_r²SCAN": {"bader_charge_without_and_with_the_hole_e": [0.26, 0.12], "moment_without_and_with_the_hole_muB": [1.8, 0.49], "correction_for_the_hole's_images_already_included_eV": 0.0}}, {"line": "Co 2p3/2", "atom": "Co7", "which_is": "surface Co bonded to H and 9 Co, and to C of the species", "atoms_like_it_with_itself": 1, "bond_lengths_ang": {"H": [1.77], "Co": "2.39 to 2.63", "species C": [2.12]}, "height_over_the_clean_face's_outermost_heavy_atom_ang": 0.0, "doubt": "The atom has a moment, so its measured line is split by the hole's spin, and this is only about the mean of those parts.", "binding_energy_eV": {"r²SCAN": 778.34, "RPBE": 778.21, "PBEsol": 778.26}, "shifts": [{"from": "the substrate's own line", "eV": {"r²SCAN": -0.07, "RPBE": -0.09, "PBEsol": -0.09}, "initial-state_part_in_r²SCAN_eV": -0.19, "final-state_part_in_r²SCAN_eV": 0.12}], "in_r²SCAN": {"bader_charge_without_and_with_the_hole_e": [0.06, -0.04], "moment_without_and_with_the_hole_muB": [1.68, 0.45], "correction_for_the_hole's_images_already_included_eV": 0.0}}], "agreement_of_the_functionals": {"shifts_whose_sign_they_agree_on": 3, "shifts_whose_sign_they_disagree_on": 0, "other_shifts_within_0.1_eV_of_zero_in_one_or_more": 4, "their_mean_span": "0.17 eV, or 28% of the shifts' mean size"}, "clean_face's_top_atoms'_binding_energies_in_r²SCAN_eV": ["Co bonded to 9 Co, 0.0 Å deep: 778.28", "Co bonded to 12 Co, 1.9 Å deep: 778.47"], "structure": {"about": "In Å, with z along the outward normal. The atoms with lines are numbered, and the rest of the species and the slab's nearest atoms follow.", "cell_ang": [[9.853, 0.0, 0.0], [-4.927, 8.533, 0.0], [0.0, 0.0, 20.0]], "atoms": ["N1 0.00 0.00 0.00", "C2 0.77 -1.15 0.06", "C3 -0.91 0.28 1.11", "Co4 -0.51 -1.07 -1.55", "Co5 1.95 3.21 -1.69", "Co6 0.68 1.14 -1.51", "Co7 2.00 -1.13 -1.67", "H -1.69 0.98 0.79", "H -1.38 -0.64 1.48", "H -0.34 0.75 1.92", "H 0.53 -1.89 0.82", "H 1.90 -0.95 0.09", "H 2.03 1.85 -0.63", "Co 1.95 -2.48 -3.65", "Co 0.72 -0.34 -3.55", "Co 0.72 3.91 -3.64", "Co 3.20 -3.22 -1.74", "Co 1.94 1.77 -3.63", "Co 3.17 -0.35 -3.64", "Co 3.18 3.91 -3.65", "Co -0.53 3.22 -1.74", "Co 4.42 -1.06 -1.74", "Co 0.70 -3.20 -1.72", "Co 0.73 5.33 -1.73", "Co 3.17 5.34 -1.74", "Co -1.77 1.07 -1.76", "Co 4.41 3.22 -1.72", "Co 3.18 1.07 -1.70", "Co -2.98 -1.07 -1.74", "Co -0.51 -2.47 -3.63", "Co -0.50 1.77 -3.63", "Co -1.73 -0.37 -3.64", "Co 4.41 -2.49 -3.65", "Co 4.41 1.78 -3.64", "Co 1.95 6.05 -3.65", "Co 5.63 1.07 -1.73"]}, "run_times": ["the ground state of a slab in VASP, in PBEsol and then RPBE and then r²SCAN (73 atoms): 5,123 s on 16 vCPUs (AMD EPYC).", "a core hole of a slab in VASP, in PBEsol and then RPBE and then r²SCAN, 7 runs (73 atoms): 4,258 to 7,209 s each on 16 vCPUs (AMD EPYC, Intel Xeon)."]}